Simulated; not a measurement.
{"formula": "FrMo3O8", "space_group": "P-3m1", "property": "effective masses", "method": {"name": "r²SCAN+U without spin–orbit coupling or phonons, as the bare bands' conductivity masses, averaged over each edge's carriers at 300 K", "program": "The DFT code and BoltzTraP2 26.3.1", "known_error": "We have no test on magnets, whose masses depend strongly on the functional and the U."}, "notes": ["A carrier's mass is the harmonic mean over directions.", "The distance to the next band is the least at one k-point, among the states within 0.1 eV of the edge.", "The masses are averaged over magnetic domains.", "Spin–orbit coupling on its heavy atoms can change the masses markedly.", "The moments are held in their order, which a real crystal may have lost at 300 K. Another order, even of nearly the same energy, can halve or double a heavy mass.", "Values are capped at 50 mₑ. A heavier mass is only rough, and the interpolation's noise can make it far too light.", "These masses can depend strongly on the U, and with the same U two codes differed by a quarter in one of our tests. Real carriers in such a crystal may hop as small polarons, which are left out.", "The remaining notes are on the crystal's structure and ground state.", "Nearly all the compounds of Fr from which the hull is built are copies of like elements' compounds, so a missing competing phase is likelier than usual.", "The gap in r²SCAN+U may be too narrow, but a U on Mo or W can also open a gap in a crystal that is really a metal.", "r²SCAN+U can choose the wrong magnetic order, or give one to a crystal that really has none."], "caution": "The crystal's structure or ground state is in some doubt; see the notes after the results.", "values": {"electron_mass_mₑ": 2.6, "electron_masses_by_direction_mₑ": {"in the ab plane": 1.8, "along c": 22}, "electron_density_of_states_mass_mₑ": 4.9, "effective_density_of_conduction_states_at_300_K_per_cm3": 2.7e+20, "distance_to_the_next_conduction_band_of_its_spin_eV": 0.09, "hole_mass_mₑ": 2.9, "hole_masses_by_direction_mₑ": {"in the ab plane": 1.9, "along c": "over 50"}, "hole_density_of_states_mass_mₑ": 7.0, "effective_density_of_valence_states_at_300_K_per_cm3": 4.6e+20, "distance_to_the_next_valence_band_of_its_spin_eV": 0.14}, "structure": {"cell": {"a": 5.851, "c": 8.288}, "sites": [["Fr", "1a", 0, 0, 0], ["Mo", "1b", 0, 0, 0.5], ["Mo", "2d", "1/3", "2/3", 0.2853], ["O", "2d", "1/3", "2/3", 0.0771], ["O", "6i", 0.1665, 0.8335, 0.3525]], "relaxed_in": "r²SCAN+U (U = 2.7 eV on Mo)", "starting_structure": "a guess, made by putting other elements into another crystal's structure, with its cell estimated from like compounds, by learned potentials and a fit to DFT's volumes"}, "ground_state": {"method": "r²SCAN+U", "program": "dft", "energy_above_hull_meV_per_atom": 0, "magnetic_order": "antiferromagnetic"}, "notes_on_the_results": {"notes": ["Holes: 1.90 mₑ in the ab plane and 4200 along c, with a harmonic mean of 2.85. Their density-of-states mass, with all bands and valleys, is 7.00 mₑ. At the edge's own wavevector, the next band of its spin lies 0.25 eV lower. Among the states within 0.1 eV of the edge, that vertical distance falls to about 0.14 eV.", "The magnetic cell is twice as large as the crystal's primitive cell. That folds the bands, so the next band can be the same one, brought from another wavevector.", "The remaining notes are on the crystal's structure and ground state.", "A non-collinear magnetic order, of which none was calculated, is likely to be lower."]}, "run_times": {"this_property": ["r²SCAN+U single point with band energies, 6 runs (24 atoms, 144 k-points, spin-polarised): from 41 s (bands at 1 k-point) to 4.1 min (bands at 320 k-points) on 16 vCPUs (Intel Xeon), summing to 16 min.", "BoltzTraP2, band interpolation and Boltzmann transport (24 atoms, 14 bands, 521 irreducible k-points): 4 s on 4 vCPUs (AMD EPYC).", "Together these used 4.3 vCPU-hours."]}}